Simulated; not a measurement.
{"formula": "Na4Fe2(PO4)3", "space_group": "R-3c", "property": "phonon spectrum", "method": {"name": "harmonic phonons by finite displacements in r²SCAN+U", "program": "Our DFT code for the forces and phonopy 4.13 for the interpolation, with our own scripts for the force constants and sums", "known_error": "In our tests of r²SCAN, 11 of 136 crystals with a measured structure had an imaginary mode, and in 7 crystals whose lowest mode was at 20i to 73i cm⁻¹, VASP's lay within 9 cm⁻¹ of it."}, "notes": ["The force constants are from frozen waves at 4 distinct wavevectors, on a superlattice that is at least 17 Å across.", "The k-mesh stands for a supercell 42 Å across, and not the 48 or more that we aim at in a metal, to keep within our limits on one calculation's memory and time.", "The zone's boundary is listed only where a wave doubles the cell.", "The dispersion's lines are in the reciprocal axes of the conventional cell, and run from Γ up to the wave that doubles the primitive cell. A point with * is interpolated, which is least sure for the lowest branches, and can make a real mode imaginary. Without the LO–TO splitting, its longitudinal modes may be too low at ζ = 0, and any interpolated point is less sure. Only the lowest and the highest modes are listed, and … stands for the rest.", "A negative frequency is an imaginary one.", "Wavevectors q are in the reciprocal axes of the conventional cell.", "The remaining notes are on the crystal's structure and ground state.", "In our tests on oxides, the gap in r²SCAN with a U missed measured ones by 0.5 eV on average, and was about as often too wide as too narrow.", "r²SCAN+U can choose the wrong magnetic order, or give one to a crystal that really has none."], "caution": "Some of these results are doubtful; see the notes after them.", "structure": {"cell": {"a": 8.972, "c": 21.062}, "sites": [["Na", "6b", 0, 0, 0], ["Na", "18e", 0.3647, 0, 0.25], ["Fe", "12c", 0, 0, 0.1489], ["P", "18e", 0.7011, 0, 0.25], ["O", "36f", 0.0101, 0.2061, 0.6903], ["O", "36f", 0.016, 0.1873, 0.4172]], "relaxed_in": "r²SCAN+U (U = 2.5 eV on Fe)", "starting_structure": "a measured one from the Crystallography Open Database"}, "values": {"has_imaginary_modes": true, "most_imaginary_frequency_cm-1": -185, "most_imaginary_at": "Γ", "highest_frequency_cm-1": 1067, "optical_frequencies_at_gamma_cm-1": [-185, -155, 70, 95, 97, 97, 98, 98, 111, 111, 119, 120, 121, 121, 126, 139, 139, 141, 143, 143, 146, 146, 147, 147, 151, 151, 152, 152, 167, 173, 173, 175, 178, 178, 178, 178, 185, 185, 193, 193, 196, 202, 202, 207, 207, 215, 215, 217, 226, 226, 228, 231, 232, 232, 233, 239, 239, 263, 268, 277, 282, 282, 283, 297, 297, 298, 298, 304, 304, 368, 388, 388, 425, 429, 429, 431, 431, 439, 440, 440, 441, 530, 530, 535, 547, 547, 547, 557, 557, 561, 561, 564, 567, 602, 610, 610, 628, 628, 635, 836, 874, 901, 973, 973, 975, 975, 986, 986, 990, 993, 993, 1001, 1021, 1023, 1023, 1035, 1035, 1043, 1043, 1046, 1052, 1052, 1067], "frequencies_at_zone_boundary_cm-1": {"q = (0, 1/2, 1)": [-93, -29, 30, 72, 78, 85, 92, 95, 99, 103, 105, 105, 110, 118, 119, 122, 122, 126, 129, 133, 134, 136, 136, 144, 145, 149, 151, 155, 157, 159, 161, 166, 166, 171, 174, 176, 182, 182, 184, 186, 192, 193, 193, 194, 197, 198, 203, 204, 207, 208, 211, 213, 216, 220, 220, 228, 236, 240, 240, 242, 245, 251, 267, 279, 285, 287, 292, 296, 303, 304, 304, 304, 382, 400, 402, 404, 407, 427, 434, 436, 437, 437, 440, 441, 530, 538, 538, 543, 545, 550, 555, 556, 559, 562, 563, 569, 612, 616, 616, 622, 625, 629, 866, 886, 934, 962, 975, 975, 982, 982, 984, 990, 994, 999, 1005, 1008, 1026, 1027, 1035, 1036, 1038, 1038, 1043, 1050, 1051, 1052], "q = (0, 0, 3/2)": [-88, -88, 76, 76, 76, 76, 88, 88, 88, 88, 105, 105, 108, 108, 126, 126, 126, 126, 135, 135, 148, 148, 148, 148, 149, 149, 159, 159, 159, 159, 165, 165, 165, 165, 166, 166, 191, 191, 196, 196, 196, 196, 201, 201, 202, 202, 202, 202, 205, 205, 225, 225, 225, 225, 232, 232, 239, 239, 239, 239, 255, 255, 267, 267, 284, 284, 284, 284, 296, 296, 296, 296, 395, 395, 404, 404, 404, 404, 437, 437, 437, 437, 437, 437, 542, 542, 542, 542, 542, 542, 560, 560, 560, 560, 562, 562, 618, 618, 618, 618, 624, 624, 869, 869, 975, 975, 975, 975, 981, 981, 996, 996, 996, 996, 996, 996, 1027, 1027, 1027, 1027, 1044, 1044, 1044, 1044, 1045, 1045], "q = (1/2, 0, 1/2)": [-60, -60, 69, 69, 79, 79, 88, 88, 97, 97, 102, 102, 109, 109, 119, 119, 120, 120, 132, 132, 143, 143, 148, 148, 153, 153, 156, 156, 163, 163, 168, 168, 170, 170, 172, 172, 178, 178, 179, 179, 187, 187, 194, 194, 198, 198, 207, 207, 212, 212, 217, 217, 227, 227, 231, 231, 239, 239, 245, 245, 252, 252, 270, 270, 284, 284, 286, 286, 294, 294, 297, 297, 386, 386, 402, 402, 423, 423, 435, 435, 439, 439, 443, 443, 529, 529, 542, 542, 549, 549, 554, 554, 563, 563, 564, 564, 611, 611, 618, 618, 631, 631, 866, 866, 961, 961, 978, 978, 984, 984, 990, 990, 994, 994, 1009, 1009, 1016, 1016, 1024, 1024, 1038, 1038, 1049, 1049, 1060, 1060]}, "dispersion_cm-1": {"(ζ, 0, 0)": {"ζ = 0": [-185, -155, 0, 0, 0, 70, 95, 97, 97, 98, 98, 111, 111, 119, 120, 121, 121, 126, 139, 139, 141, 143, 143, "…", 1035, 1035, 1043, 1043, 1046, 1052, 1052, 1067], "ζ = 3/4*": [-90, -44, 49, 67, 68, 75, 90, 91, 93, 99, 100, 106, 112, 114, 119, "…", 1042, 1045, 1047, 1051, 1057], "ζ = 3/2": [-93, -29, 30, 72, 78, 85, 92, 95, 99, 103, 105, 105, 110, 118, 119, "…", 1038, 1043, 1050, 1051, 1052]}, "(ζ, ζ, 0)": {"ζ = 0": [-185, -155, 0, 0, 0, 70, 95, 97, 97, 98, 98, 111, 111, 119, 120, 121, 121, 126, 139, 139, 141, 143, 143, "…", 1035, 1035, 1043, 1043, 1046, 1052, 1052, 1067], "ζ = 1/3*": [-57, -14, 58, 73, 79, 80, 87, 91, 92, 95, 96, 103, 110, 113, 116, "…", 1043, 1047, 1048, 1055, 1056], "ζ = 1/2": [-93, -29, 30, 72, 78, 85, 92, 95, 99, 103, 105, 105, 110, 118, 119, "…", 1038, 1043, 1050, 1051, 1052]}, "(0, 0, ζ)": {"ζ = 0": [-185, -155, 0, 0, 0, 70, 95, 97, 97, 98, 98, 111, 111, 119, 120, 121, 121, 126, 139, 139, 141, 143, 143, "…", 1035, 1035, 1043, 1043, 1046, 1052, 1052, 1067], "ζ = 3/4*": [-139, -97, 37, 43, 43, 72, 84, 84, 94, 94, 99, 110, 110, 117, 117, 122, 124, 130, 133, 133, 136, "…", 1024, 1024, 1033, 1033, 1041, 1041, 1041, 1050, 1050, 1059], "ζ = 3/2": [-88, -88, 76, 76, 76, 76, 88, 88, 88, 88, 105, 105, 108, 108, 126, 126, 126, 126, 135, 135, 148, 148, 148, 148, 149, 149, 159, 159, 159, 159, 165, 165, 165, 165, 166, 166, 191, 191, 196, 196, 196, 196, 201, 201, "…", 996, 996, 996, 996, 996, 996, 1027, 1027, 1027, 1027, 1044, 1044, 1044, 1044, 1045, 1045]}}, "density_of_states": {"bin_width_cm-1": 100, "percent_of_modes": [6, 28, 20, 3, 7, 10, 5, 0, 2, 8, 10], "percent_imaginary": 1.5}, "mean_frequency_cm-1": null, "zero_point_energy_meV_per_atom": null, "vibrational_entropy_J_per_K_mol_atoms": null, "isochoric_heat_capacity_J_per_K_mol_atoms": null}, "ground_state": {"method": "r²SCAN+U", "program": "our DFT code", "energy_above_hull_meV_per_atom": 14, "magnetic_order": "antiferromagnetic"}, "notes_on_the_results": {"notes": ["With so small a gap the electrons are smeared by 0.15 eV, as a metal's are, which can put some of them across it.", "The band gap in r²SCAN+U is too small for Born charges, so the LO–TO splitting is left out near Γ, and the top of each band of modes may be too low. So may the highest frequency, and any gap between the bands may be too wide or not be real.", "There are imaginary modes at 4 of the 4 wavevectors that were calculated. The lowest calculated mode is 185i cm⁻¹ at Γ. It has 91% of its kinetic energy on O. O moves furthest. So the crystal would distort at 0 K, unless zero-point motion prevents it. Heat can make such a structure stable, which harmonic phonons can't show.", "The sums over the modes don't count as values, since they need every mode to be real. With every imaginary mode, which is 1.5% of all, taken as a real one of the same size, the sums over the zone give a mean frequency of 414 cm⁻¹, a zero-point energy of 77.0 meV per atom, and at 298 K an entropy of 20.3 and a heat capacity of 17.9 J/(K·mol of atoms). The lowest gap in the spectrum runs from 308 to 368 cm⁻¹.", "The forces are those of its calculated antiferromagnetic order at 0 K."]}, "run_times": {"this_property": ["Our DFT code, r²SCAN+U single point, 102 runs (spin-polarised): from 1.8 min (42 atoms, 128 k-points) to 29 min (84 atoms, 64 k-points) on 16 vCPUs, summing to 24 h.", "phonopy, phonon spectrum and thermal properties from given force constants (42 atoms): 4 s on 4 vCPUs (AMD EPYC).", "phonopy, phonon density of states from given force constants (42 atoms): 3 s on 4 vCPUs (AMD EPYC).", "phonopy, phonon dispersion from given force constants (42 atoms): 2 s on 4 vCPUs (AMD EPYC).", "Together these used 377 vCPU-hours."]}}